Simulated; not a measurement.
{"fragment": "PF3", "formula": "PF3", "face": "tetragonal MoSi₂(110)", "about": "Part of a network of reactions for the thermal atomic layer deposition of MoSi2 on itself. The slab was cut from the crystal at rev-vdW-DF2's lattice (a = 3.215, c = 7.867 Å), and is 6.8 Å thick, with its lowest 50% of atoms held and Mo and Si outermost. In rev-vdW-DF2 its surface energy is 8% above that of the lowest face that was tried, (112), at chemical potentials midway between those of the film's equilibria with its two neighbouring solids. In rev-vdW-DF2's tests of this slab with Cl, CO and an adatom, a finer k-mesh than the energies' moved an energy of adsorption by up to 0.005 eV (0.2%), a wider cell (where the site was the same) by 0.007 eV (0.3%), and more held layers by 0.04 eV (2.1%), where the percentages are of those energies' mean size. The film is taken to be this form of the crystal, though it may grow in another, or be amorphous.", "method": "Plane-wave PAW DFT. rev-vdW-DF2 made the structures and vibrations, from starts that learned potentials proposed, and r²SCAN+rVV10, optB88-vdW and RPBE are single points on those structures. optB88-vdW is close kin to rev-vdW-DF2, so their agreement shows little, and RPBE has no dispersion, so it binds large fragments too weakly. A star marks what is adsorbed. Each fragment is alone in its cell on a clean face, where a film that grows is crowded and rough. Energies are electronic, with no zero-point energy unless they say so. The slab is Mo28Si56, with its lowest 42 atoms held, in a cell of 1.25 nm² by 22.5 Å, with a dipole correction. Its k-mesh is 2×2 shifted for structures and 3×3 for energies, which are extrapolated from a Gaussian smearing of 0.2 eV. Each energy had a search for lower electronic states. rev-vdW-DF2's also tested for a magnet, and the other methods have spin only where it found one. Free molecules and solids were relaxed in rev-vdW-DF2 too, in cells and meshes of their own, and each method has one cutoff for them and the slab. Atoms count as bonded within 1.22 times the sum of their covalent radii plus 0.1 Å, and hollows of different stacking aren't told apart. Wavenumbers are with the slab held still, so by the reduced mass the stretch of a bond to one of its atoms is too low, by up to about half where that atom is much the lighter.", "search": "The learned potential PET-MAD relaxed 112 starts, which were made by docking it at random sites. It then tried 64 changes to the lowest. Another learned potential relaxed 144 more starts. DFT relaxed 2 of the proposed structures.", "known_errors": ["Against 9 binding energies of H, O and small molecules on Ru, Rh and Ir, derived from measurements, the mean absolute error was 0.33 eV (29% of the mean size) in rev-vdW-DF2, 0.49 (43%) in r²SCAN+rVV10, 0.33 (29%) in optB88-vdW and 0.29 (25%) in RPBE. In rev-vdW-DF2, all of them were too strong. RPBE's error is mostly that of NH₃ and two alkanes, which it binds too weakly or not at all. In rev-vdW-DF2, 7 differences between them of over 0.2 eV (0.61 on average) were 25% off, and 100% had the right sign. So rev-vdW-DF2 missed our pass mark (0.2 eV and 25%, with differences under 50% off and 85% right in sign). Trends between faces are barely tested. No measured case had a halogen, a precursor or a large ligand, or was on Mo or a compound.", "A random 75 early fragments were searched again, about three times as hard and from another seed. In rev-vdW-DF2 that found a state over 0.1 eV lower (3% of a mean formation energy) in 6 of them, by at most 0.8 eV. The larger ones among them had had about 50 to 65 starts on PET-MAD, where later ones have 112."], "first_starts_that_became_something_else_on_PET-MAD": {"PF2* + F*": 34, "3 F* + P*": 1}, "adsorption_energy_eV": {"reaction": "PF3(g) → PF3*", "rev-vdW-DF2": -1.75, "r²SCAN+rVV10": -2.0, "optB88-vdW": -1.74, "RPBE": -1.16, "range": "0.84 eV, 51% of their mean size (0.26 eV without RPBE)", "signs": "agree"}, "formation_energy_eV": {"reaction": "3 HF(g) + PH3(g) → PF3* + 3 H2(g)", "rev-vdW-DF2": -3.15, "r²SCAN+rVV10": -3.39, "optB88-vdW": -3.28, "RPBE": -2.17, "range": "1.22 eV, 41% of their mean size (0.24 eV without RPBE)", "signs": "agree"}, "desorption": {"about": "Whole, by detailed balance with an ideal gas, assuming that every collision sticks with no barrier, on 15 sites a nm². It may react sooner. The adsorbate's atoms vibrate harmonically on a rigid slab, with imaginary modes and those under 50 cm⁻¹ raised to that, which understates the entropy of what is loosely bound.", "°C": [200, 300, 400], "rev-vdW-DF2_zero_point_change_on_adsorbing_eV": 0.05, "free_energy_of_adsorption_at_10_Pa_eV": {"rev-vdW-DF2": [-0.49, -0.24, 0.01], "r²SCAN+rVV10": [-0.73, -0.48, -0.24], "optB88-vdW": [-0.47, -0.22, 0.02], "RPBE": [0.11, 0.36, 0.6]}, "log10_rate_constant_per_s": {"rev-vdW-DF2": [-1.3, 1.8, 3.9], "r²SCAN+rVV10": [-3.9, -0.4, 2.1], "optB88-vdW": [-1.1, 1.9, 4.0], "RPBE": [5.1, 7.0, 8.4], "range": [9.0, 7.4, 6.3], "range_without_RPBE": [2.8, 2.3, 1.9]}}, "in_rev-vdW-DF2": {"bonded": "P to 1 Mo", "bonds_to_the_slab_Å": {"P2–Mo(s)": [2.35]}, "own_bonds_Å": {"F1–P2": 1.59, "P2–F3": 1.59, "P2–F4": 1.59}, "bader_charge_e": -0.25, "bader_charges_e": {"F1": -0.8, "P2": 2.16, "F3": -0.8, "F4": -0.8}, "work_function_eV": {"clean": 4.45, "with_it": 4.8}, "d_band_centre_of_the_bonded_atoms_when_clean_eV": -0.11, "largest_move_of_a_slab_atom_Å": 0.05, "wavenumbers_cm-1": "17 41 42 184 193 196 346 350 479 781 784 786", "structure_Å": "F1 0.00 0.00 3.13; P2 -0.34 1.31 2.29; F3 0.63 2.28 3.10; F4 -1.66 1.69 3.09; Mo(s) -0.34 1.29 -0.05"}, "run_times": ["a search for a fragment's poses with the learned potential PET-MAD (88 atoms): 594 s on 16 vCPUs (AMD EPYC).", "relaxations with a learned potential, and not DFT (88 atoms): 20 s on one shared H100.", "rev-vdW-DF2 relaxation of a slab, 3 runs (84 to 88 atoms): 23 to 69 s each on 16 vCPUs (AMD EPYC).", "rev-vdW-DF2 single point on a slab, with a search for lower electronic states, 3 runs (84 to 88 atoms): 35 to 324 s each on 16 vCPUs (AMD EPYC, Intel Xeon).", "r²SCAN+rVV10 single point on a slab, with a search for lower electronic states, 2 runs (84 to 88 atoms): 138 to 251 s each on 16 vCPUs (AMD EPYC, Intel Xeon).", "optB88-vdW single point on a slab, with a search for lower electronic states, 2 runs (84 to 88 atoms): 56 to 63 s each on 16 vCPUs (AMD EPYC, Intel Xeon).", "RPBE single point on a slab, with a search for lower electronic states, 2 runs (84 to 88 atoms): 74 to 101 s each on 16 vCPUs (Intel Xeon).", "rev-vdW-DF2 force constants of an adsorbate by finite differences in the DFT code (88 atoms): 382 s on 16 vCPUs (Intel Xeon)."]}